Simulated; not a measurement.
{"material": "amorphous Y₁O₀.₉₁N₀.₃₉ on GaN", "family": "amorphous insulators on GaN and silicon carbide", "design": {"channel": "GaN", "host": "Y", "guest": null, "share": 0.1, "nitrogen": 0.3}, "what": "one cell of amorphous Y₁O₀.₉₁N₀.₃₉", "formula": "Y43N17O39", "method": "Quenched from the melt with the learned potential PET-MAD, which also gave the vibrations, and relaxed with its cell in r²SCAN (our DFT code). The gap with vibrations is from one snapshot, so its difference from the gap at rest is noisy. A gap is at Γ. It passes over one filled level for every 20 anions, and up to as many empty ones that are spread over fewer than ten atoms. The optical permittivity is from r²SCAN in VASP.", "check_against_measurements": {"summary": "Barriers for holes were compared with 18 photoemission values from three groups, mostly of simple oxides on GaN. A change of insulator within one group's values was 0.63 eV off, against 1.03 eV for predicting no change, but among the metal oxides alone it was hardly better than predicting no change. Barriers for electrons failed the same check (1.6 eV off, no better than no change), and oxynitrides, the interface's own dipole and the other properties are unchecked.", "properties": {"barrier for holes": {"bar": "missed, with an error in a change of 0.63 eV, where 0.5 was allowed and predicting no change gives 1.03", "least_change_taken_as_resolved": "0.65 eV"}}, "failed": {"barrier for electrons": "an error in a change of 1.63 eV, against a bar of 0.50 and 1.60 for predicting no change"}}, "known_limit": "Against 12 measured cases on GaN and SiC, ten of this method's conduction edges were within about 0.8 eV, as often high as low. MgO's was about 3 eV too low, and that of an oxide of Al and Ti 1.5 eV too high. So a change in the barrier for electrons between insulators was no better than predicting none.", "caveats": ["By our own rule, a cell is partly crystallised if its cations' strongest Bragg peak is over half a perfect crystal's. Glassy ones have 0.15 to 0.4 of it, and some lie between.", "The hybrid's gaps of these glasses can miss those of real films by about 2 eV either way. Silica's is 9.9 eV against a measured 8.9 (Afanas'ev and Stesmans, 2000), and MgO's barriers on GaN are 2.3 eV for holes and 0.1 for electrons, against a measured 1.2 and 2.8 (Supardan and colleagues, 2019)."], "quench_ps": 13.8, "partly_crystallised": true, "density_g_cm3": 4.826, "optical_permittivity_zz": 4.609, "gap_ev": {"r2scan": 2.416, "hse06": 3.122, "dielectric_dependent_pbe0": 3.602, "dielectric_dependent_pbe0_with_vibrations": 3.474}, "cations": {"Y": {"anions_around": 5.674, "median_bond_angstrom": 2.303}}, "largest_force_left_ev_angstrom": 0.035, "structure_from_learned_potential": {"lattice_angstrom": [[11.748, 0.0, 0.0], [0.0, 11.748, 0.0], [0.0, 0.0, 11.748]], "sites_fractional": [["Y", 0.1684, 0.8554, 0.4456], ["Y", 0.9383, 0.8547, 0.6763], ["Y", 0.9661, 0.3196, 0.32], ["Y", 0.4208, 0.2318, 0.8197], ["Y", 0.0292, 0.1227, 0.0999], ["O", 0.8801, 0.1525, 0.2464], ["O", 0.8239, 0.6911, 0.6008], ["Y", 0.9445, 0.0416, 0.3932], ["O", 0.0735, 0.2715, 0.6984], ["O", 0.41, 0.8532, 0.214], ["O", 0.7862, 0.3595, 0.3943], ["N", 0.6461, 0.642, 0.3009], ["O", 0.6753, 0.4441, 0.1238], ["Y", 0.4997, 0.2177, 0.1215], ["O", 0.1857, 0.7969, 0.0566], ["N", 0.4659, 0.863, 0.9695], ["O", 0.6512, 0.8887, 0.2589], ["O", 0.1937, 0.5429, 0.1389], ["Y", 0.385, 0.7216, 0.8838], ["N", 0.5057, 0.0466, 0.7079], ["Y", 0.9049, 0.3796, 0.0086], ["O", 0.4041, 0.3769, 0.1616], ["Y", 0.8613, 0.5765, 0.7744], ["O", 0.2662, 0.0239, 0.4975], ["Y", 0.7026, 0.1962, 0.3779], ["N", 0.04, 0.0121, 0.762], ["Y", 0.7486, 0.7803, 0.3833], ["Y", 0.1387, 0.1686, 0.8552], ["O", 0.6067, 0.829, 0.5081], ["O", 0.1052, 0.9902, 0.2867], ["Y", 0.5078, 0.9938, 0.3118], ["O", 0.929, 0.4453, 0.183], ["O", 0.1457, 0.738, 0.301], ["Y", 0.4098, 0.1861, 0.5464], ["N", 0.4645, 0.1196, 0.9729], ["Y", 0.1581, 0.3484, 0.5311], ["Y", 0.7758, 0.0002, 0.1667], ["Y", 0.3383, 0.4577, 0.9933], ["O", 0.2596, 0.841, 0.7944], ["N", 0.9376, 0.9518, 0.0522], ["Y", 0.891, 0.2982, 0.7345], ["O", 0.7954, 0.0887, 0.4989], ["O", 0.8774, 0.892, 0.2987], ["Y", 0.347, 0.9823, 0.0591], ["Y", 0.8241, 0.8264, 0.9428], ["Y", 0.1125, 0.0911, 0.6096], ["Y", 0.2258, 0.1333, 0.3277], ["O", 0.0872, 0.744, 0.5788], ["Y", 0.5752, 0.7877, 0.1094], ["N", 0.089, 0.4536, 0.3892], ["N", 0.2427, 0.5832, 0.8757], ["Y", 0.2577, 0.4064, 0.2815], ["O", 0.2771, 0.1277, 0.7085], ["O", 0.9961, 0.4981, 0.8962], ["O", 0.3799, 0.0977, 0.2132], ["N", 0.4466, 0.6832, 0.7025], ["O", 0.6725, 0.5854, 0.7822], ["Y", 0.643, 0.4992, 0.9475], ["Y", 0.7908, 0.5843, 0.184], ["Y", 0.1027, 0.9003, 0.8968], ["N", 0.8941, 0.4544, 0.6332], ["N", 0.9864, 0.2316, 0.9501], ["O", 0.1281, 0.2533, 0.2187], ["O", 0.3243, 0.7911, 0.5259], ["O", 0.4514, 0.6201, 0.0758], ["Y", 0.0453, 0.5811, 0.2576], ["Y", 0.4725, 0.6834, 0.4678], ["Y", 0.0162, 0.5798, 0.5319], ["Y", 0.6464, 0.7383, 0.6805], ["O", 0.1782, 0.0509, 0.9985], ["N", 0.1706, 0.5132, 0.6274], ["O", 0.0228, 0.9484, 0.5266], ["Y", 0.5785, 0.9848, 0.883], ["N", 0.4905, 0.4138, 0.8886], ["N", 0.5543, 0.1074, 0.4553], ["O", 0.9556, 0.6815, 0.1216], ["O", 0.6302, 0.1242, 0.218], ["N", 0.2977, 0.2836, 0.4214], ["Y", 0.6484, 0.0054, 0.5918], ["Y", 0.5044, 0.4939, 0.7063], ["Y", 0.0281, 0.849, 0.1814], ["Y", 0.2407, 0.6813, 0.6741], ["N", 0.7378, 0.8858, 0.7618], ["O", 0.7903, 0.4003, 0.8638], ["O", 0.8834, 0.6202, 0.3707], ["O", 0.4532, 0.3235, 0.6563], ["N", 0.9779, 0.7495, 0.8421], ["O", 0.2584, 0.3168, 0.8873], ["Y", 0.5237, 0.5187, 0.2214], ["Y", 0.3528, 0.9453, 0.6675], ["O", 0.6879, 0.9239, 0.027], ["Y", 0.7603, 0.5146, 0.4886], ["Y", 0.2983, 0.7039, 0.1899], ["Y", 0.0877, 0.6425, 0.9772], ["Y", 0.1443, 0.4391, 0.7945], ["O", 0.3789, 0.5827, 0.3264], ["O", 0.5894, 0.5567, 0.5444], ["O", 0.051, 0.1941, 0.4528], ["O", 0.719, 0.6741, 0.028]]}, "structure_after_r2scan": {"lattice_angstrom": [[11.53, 0.01, 0.509], [0.01, 11.885, -0.266], [0.509, -0.266, 11.794]], "sites_fractional": [["Y", 0.186, 0.873, 0.4438], ["Y", 0.9627, 0.8634, 0.6899], ["Y", 0.9562, 0.3225, 0.3013], ["Y", 0.4352, 0.2271, 0.8202], ["Y", 0.0388, 0.1118, 0.1178], ["O", 0.8711, 0.1473, 0.2688], ["O", 0.8612, 0.6702, 0.6059], ["Y", 0.936, 0.0474, 0.4109], ["O", 0.0525, 0.2652, 0.7075], ["O", 0.3933, 0.8609, 0.2185], ["O", 0.7623, 0.366, 0.3615], ["N", 0.6351, 0.657, 0.2632], ["O", 0.6772, 0.4355, 0.1018], ["Y", 0.5045, 0.221, 0.126], ["O", 0.1845, 0.7888, 0.0663], ["N", 0.4728, 0.8561, 0.9693], ["O", 0.6379, 0.8953, 0.2601], ["O", 0.2023, 0.5409, 0.1442], ["Y", 0.391, 0.7137, 0.881], ["N", 0.5107, 0.0329, 0.7257], ["Y", 0.8927, 0.3606, 0.9955], ["O", 0.3996, 0.3777, 0.1639], ["Y", 0.895, 0.538, 0.742], ["O", 0.2686, 0.0439, 0.4821], ["Y", 0.6969, 0.2004, 0.3825], ["N", 0.0839, 0.0023, 0.7627], ["Y", 0.7329, 0.779, 0.3643], ["Y", 0.1344, 0.167, 0.864], ["O", 0.6231, 0.8192, 0.5238], ["O", 0.1032, 0.9956, 0.2898], ["Y", 0.4903, 0.0028, 0.3151], ["O", 0.9279, 0.4404, 0.1652], ["O", 0.128, 0.7316, 0.3218], ["Y", 0.3939, 0.2042, 0.5435], ["N", 0.4781, 0.1205, 0.9764], ["Y", 0.0918, 0.3688, 0.5359], ["Y", 0.7733, 0.0007, 0.1711], ["Y", 0.3349, 0.4539, 0.9977], ["O", 0.2748, 0.8342, 0.8089], ["N", 0.9497, 0.9407, 0.062], ["Y", 0.8559, 0.2644, 0.6825], ["O", 0.7887, 0.1301, 0.537], ["O", 0.8645, 0.9041, 0.3102], ["Y", 0.3524, 0.9848, 0.0642], ["Y", 0.8345, 0.8111, 0.9463], ["Y", 0.1204, 0.1047, 0.6099], ["Y", 0.2143, 0.1515, 0.335], ["O", 0.1087, 0.7656, 0.5784], ["Y", 0.5741, 0.7845, 0.1111], ["N", 0.0671, 0.4648, 0.3798], ["N", 0.246, 0.5738, 0.8754], ["Y", 0.2593, 0.4258, 0.3039], ["O", 0.2879, 0.1443, 0.703], ["O", 0.9987, 0.4859, 0.8963], ["O", 0.3766, 0.1073, 0.2173], ["N", 0.429, 0.6579, 0.6878], ["O", 0.6894, 0.5738, 0.7663], ["Y", 0.6537, 0.4895, 0.928], ["Y", 0.7856, 0.5802, 0.1612], ["Y", 0.1126, 0.9004, 0.9141], ["N", 0.882, 0.4125, 0.594], ["N", 0.9851, 0.2115, 0.9842], ["O", 0.1218, 0.251, 0.2229], ["O", 0.3397, 0.825, 0.5334], ["O", 0.4452, 0.6209, 0.0784], ["Y", 0.0355, 0.5747, 0.2385], ["Y", 0.4688, 0.6882, 0.4971], ["Y", 0.0248, 0.6292, 0.4988], ["Y", 0.6844, 0.7303, 0.6769], ["O", 0.1913, 0.0538, 0.9989], ["N", 0.1048, 0.5312, 0.6466], ["O", 0.0241, 0.9606, 0.5325], ["Y", 0.5935, 0.9762, 0.8875], ["N", 0.4945, 0.4161, 0.8801], ["N", 0.5464, 0.1017, 0.4628], ["O", 0.9486, 0.6842, 0.1196], ["O", 0.6265, 0.1301, 0.2245], ["N", 0.2711, 0.3034, 0.4434], ["Y", 0.6392, 0.0075, 0.5861], ["Y", 0.5226, 0.4888, 0.6959], ["Y", 0.0231, 0.8459, 0.1951], ["Y", 0.2186, 0.6847, 0.6965], ["N", 0.765, 0.8721, 0.7711], ["O", 0.7969, 0.3732, 0.8369], ["O", 0.8702, 0.6328, 0.3579], ["O", 0.4795, 0.3157, 0.6534], ["N", 0.0097, 0.7504, 0.8422], ["O", 0.2609, 0.3116, 0.89], ["Y", 0.5177, 0.5226, 0.2132], ["Y", 0.3442, 0.9562, 0.6842], ["O", 0.6959, 0.9171, 0.0312], ["Y", 0.7781, 0.5078, 0.4746], ["Y", 0.2936, 0.7047, 0.1931], ["Y", 0.0831, 0.6404, 0.971], ["Y", 0.1566, 0.4297, 0.7939], ["O", 0.3706, 0.5836, 0.3368], ["O", 0.6105, 0.5671, 0.5363], ["O", 0.0371, 0.197, 0.4591], ["O", 0.722, 0.6658, 0.0124]]}, "run_times": ["r²SCAN and HSE06 on the channel's crystal in our DFT code (4 atoms): 11 s on 16 vCPUs (Intel Xeon).", "melt, quench and vibrations of the glass with PET-MAD, 6 runs (99 atoms): 997 to 1,136 s each on 4 vCPUs (Intel Xeon).", "r²SCAN relaxation of the glass in our DFT code, 6 runs (99 atoms): 90 to 743 s each on 16 vCPUs (AMD EPYC).", "levels of the glass in our DFT code, once with HSE06 and twice with dielectric-dependent PBE0, 6 runs (99 atoms): 201 to 365 s each on 16 vCPUs (AMD EPYC).", "melt and quench of the insulator on the channel with PET-MAD, 10 runs (282 atoms): 809 to 3,004 s each on 16 vCPUs (AMD EPYC, Intel Xeon).", "r²SCAN relaxation of the stack in our DFT code, 10 runs (372 atoms): 436 to 1,652 s each on 16 vCPUs (AMD EPYC, Intel Xeon)."]}